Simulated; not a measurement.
{"formula": "NiV2O6", "space_group": "Amm2", "property": "Bader charges", "method": {"name": "r²SCAN+U (U = 2.4 eV on Ni and 1 eV on V), with Bader's analysis of the density", "program": "our DFT code", "known_error": "In our tests on over 100 crystals, our DFT code's and VASP's mean charges of an element differed by 0.01 e in the median, and by about 0.3 e at most, in perchlorates, where our DFT code's match a calculation with all the electrons."}, "notes": ["Sites are numbered by element in the order of the structure's list, and are given only where an element's atoms differ by 0.05 e or more.", "A Bader charge is not an oxidation state: in a salt it's usually smaller, and in an alloy it also counts how the atoms share the space.", "Our own script averages the atoms' charges, and gives any maximum of the density on a bond between two like atoms of a non-metal or metalloid to those atoms.", "The remaining notes are on the crystal's structure and ground state.", "In our tests on oxides of divalent Mn or Ni, the gap in r²SCAN with a U was mostly too narrow, by up to 1.8 eV.", "r²SCAN+U can choose the wrong magnetic order, or give one to a crystal that really has none."], "caution": "The crystal's structure or ground state is in some doubt; see the notes after the results.", "structure": {"cell": {"a": 5.146, "b": 5.434, "c": 9.304}, "sites": [["Ni", "2a", 0, 0, 0], ["V", "2a", 0, 0, 0.384], ["V", "2b", 0.5, 0, 0.5135], ["O", "2a", 0, 0, 0.2083], ["O", "2b", 0.5, 0, 0.6821], ["O", "8f", 0.2428, 0.2218, 0.4513]], "relaxed_in": "r²SCAN+U (U = 2.4 eV on Ni and 1 eV on V)", "starting_structure": "a calculated one from the Alexandria database"}, "values": {"mean_charges_e": {"Ni": 1.44, "V": 2.31, "O": -1.01}, "charges_of_unlike_sites_e": {"O1": -0.94, "O2": -0.72, "O3": -1.1}, "mean_basin_volumes_Å3": {"Ni": 10.5, "V": 7.1, "O": 16.5}}, "ground_state": {"method": "r²SCAN+U", "program": "our DFT code", "energy_above_hull_meV_per_atom": 99, "magnetic_order": "antiferromagnetic"}, "notes_on_the_results": {"notes": ["The basins leave out 5% of the cell, where the density is under 0.001 electrons per bohr³.", "The remaining notes are on the crystal's structure and ground state.", "Another structure of this formula, a measured one (COD 2002496) in space group P-1, lies 99 meV per atom below the crystal."]}, "run_times": {"this_property": ["Our DFT code, r²SCAN+U single point with Bader charges (18 atoms, 144 k-points, spin-polarised): 40 s on 16 vCPUs (AMD EPYC)."]}}